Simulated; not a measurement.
{"formula": "NdGa6", "space_group": "P4/nbm", "property": "plasma frequency and Fermi velocity", "method": {"name": "r²SCAN", "program": "Our DFT code and BoltzTraP2 26.3.1", "known_error": "In our tests on 28 metals, its plasma frequencies missed the measured ones by 13% in the median and were mostly too high, most of all in the magnets Fe and FeSn, at 1.7 and 2.6 times the measured."}, "notes": ["BoltzTraP2 interpolated the bands from 196 irreducible k-points. The sums over the Fermi surface are at 300 K, without spin–orbit coupling. The plasma frequency is Drude's, unscreened. All electrons are taken to have one mean free path λ, which isn't calculated. Correlations that make electrons heavier are left out.", "The remaining notes are on the crystal's structure and ground state.", "Nd is calculated as trivalent, with its 4f electrons held in the core, so their moment and levels are left out. Its PAW file is pslibrary's, regenerated with an added f projector that was set by agreement with VASP."], "values": {"plasma_frequency_eV": 4.08, "rms_fermi_velocity_1e5_m_per_s": 10.1, "resistivity_times_mean_free_path_1e-16_ohm_m2": 32.3, "lowest_plasma_frequency_eV": 2.79, "highest_plasma_frequency_eV": 4.59, "resistivity_times_mean_free_path_along_best_axis_1e-16_ohm_m2": 26.9, "resistivity_times_mean_free_path_along_worst_axis_1e-16_ohm_m2": 54.2}, "structure": {"origin_choice": 2, "cell": {"a": 6.017, "c": 7.597}, "sites": [["Nd", "2c", 0.75, 0.25, 0], ["Ga", "4g", 0.25, 0.25, 0.1611], ["Ga", "8m", 0.0443, 0.9557, 0.3458]], "relaxed_in": "r²SCAN", "starting_structure": "a calculated one from the Materials Project"}, "ground_state": {"method": "r²SCAN", "program": "our DFT code", "energy_above_hull_meV_per_atom": 0, "magnetic_order_without_4f_moments": "none"}, "notes_on_the_results": {"notes": ["The plasma frequency is 4.59 eV in the ab plane and 2.79 along c, with a root mean square of 4.08. On their own k-mesh, these sums have 0.12 states per eV and atom at the Fermi level.", "The resistivity times λ is 26.9 × 10⁻¹⁶ Ω m² in the ab plane and 54.2 along c, with a harmonic mean of 32.3."]}, "run_times": {"this_property": ["Our DFT code, r²SCAN single point with band energies, 5 runs (14 atoms, 192 k-points): from 10 s (bands at 39 k-points) to 36 s (bands at 320 k-points) on 16 vCPUs (AMD EPYC), summing to 99 s.", "BoltzTraP2, band interpolation and Boltzmann transport, 3 runs (14 atoms): from 14 s (10 bands, 39 irreducible k-points) to 15 s (10 bands, 90 irreducible k-points) on 4 vCPUs (AMD EPYC), summing to 43 s.", "Together these used 29 vCPU-minutes."]}}